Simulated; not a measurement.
{"material": "amorphous Co₇₅B₂₀Ta₅", "nominal_atomic_percent": {"B": 20.0, "Co": 75.0, "Ta": 5.0}, "how_its_cells_were_made": "The learned potential PET-OMat-S 1.0 cooled 4 melts of about 100 atoms (starting temperature 2400 to 2600 K) at 66 to 73 K/ps, with its pressure corrected to DFT's, to 45% of their starting temperature, and then to 300 K in a few ps. VASP, in r²SCAN at one k-point, with collinear spin from a ferromagnetic start, then relaxed each glass's atoms and volume at 0 K. So fast a quench leaves more disorder than a real glass has, and the composition may really crystallise or unmix.", "cell": "Number 3 of 4. One cell's values scatter about the glass's.", "atoms_in_the_cell": {"B": 20, "Co": 75, "Ta": 5}, "structure": {"method": "A learned potential's quench, relaxed in r²SCAN by VASP.", "cubic_cell_side_angstrom": 10.012, "positions_angstrom": {"B": [[9.43, 0.63, 8.43], [3.36, 10.0, 8.4], [7.47, 9.44, 3.19], [4.68, 6.15, 2.91], [3.13, 4.83, 8.65], [7.31, 4.24, 4.14], [6.4, 0.03, 7.31], [1.22, 7.85, 8.82], [2.58, 6.7, 6.0], [5.53, 6.42, 1.34], [5.88, 7.04, 7.36], [7.68, 7.43, 9.93], [1.41, 9.63, 5.76], [5.31, 1.83, 4.05], [3.79, 9.05, 3.33], [6.48, 2.89, 5.05], [8.91, 2.44, 1.92], [2.2, 2.64, 6.43], [5.03, 7.5, 5.89], [9.95, 5.28, 2.82]], "Co": [[8.86, 2.6, 7.66], [9.5, 4.92, 7.69], [5.21, 4.04, 3.98], [0.28, 7.19, 3.34], [7.31, 1.03, 8.92], [4.42, 8.05, 1.66], [8.36, 4.32, 2.3], [7.42, 8.46, 8.18], [7.77, 4.29, 6.25], [8.0, 7.57, 3.91], [1.18, 1.49, 4.59], [4.04, 5.99, 4.94], [3.59, 2.97, 8.02], [1.5, 9.36, 3.57], [7.06, 3.68, 8.6], [2.71, 3.41, 4.55], [3.7, 6.56, 7.79], [0.36, 3.32, 3.44], [6.89, 8.11, 1.66], [6.7, 5.85, 2.98], [5.06, 0.17, 5.56], [3.43, 0.93, 4.02], [1.06, 6.44, 7.26], [7.31, 5.97, 8.12], [3.17, 0.05, 1.72], [5.57, 0.08, 2.82], [9.03, 4.4, 9.81], [6.6, 6.15, 5.37], [1.42, 5.61, 9.45], [3.18, 1.38, 9.88], [3.24, 4.72, 2.76], [9.0, 6.62, 1.42], [9.93, 8.82, 7.42], [2.33, 8.54, 7.33], [7.17, 2.87, 0.77], [9.26, 1.91, 9.96], [4.39, 2.45, 5.81], [7.12, 5.51, 0.5], [2.8, 7.24, 3.26], [3.27, 8.37, 9.53], [3.55, 6.17, 0.54], [9.28, 9.28, 4.94], [3.36, 8.56, 5.26], [8.7, 2.37, 5.22], [1.46, 5.44, 4.52], [5.25, 2.61, 9.69], [0.48, 3.71, 5.96], [8.98, 9.26, 9.93], [1.51, 5.66, 1.78], [5.11, 4.94, 9.26], [4.84, 8.74, 7.54], [2.46, 2.47, 2.41], [9.23, 8.96, 2.3], [2.61, 4.67, 6.64], [7.64, 0.62, 1.41], [8.95, 5.4, 4.55], [1.31, 0.09, 9.03], [7.03, 2.43, 3.09], [8.28, 0.38, 6.76], [3.09, 3.77, 0.45], [6.64, 2.13, 6.83], [2.86, 0.79, 6.63], [9.13, 1.02, 3.39], [5.42, 7.85, 3.91], [0.68, 3.61, 1.15], [5.32, 4.35, 1.6], [9.4, 6.97, 9.01], [5.62, 7.32, 9.5], [4.9, 1.13, 7.93], [0.99, 7.73, 5.37], [7.12, 0.7, 4.74], [4.71, 2.12, 1.97], [8.73, 7.01, 6.41], [0.51, 1.21, 6.76], [6.87, 8.57, 5.87]], "Ta": [[5.42, 9.84, 0.1], [5.25, 4.57, 6.8], [0.76, 0.92, 1.49], [1.23, 2.96, 8.67], [1.36, 8.06, 1.12]]}}, "density": {"method": "The volume that VASP's r²SCAN gave after the learned potential's quench.", "known_error": "Against 31 measured amorphous metals it was 3% high on average, and its root-mean-square error in a change was 9%.", "g_per_cm3": 9.17}}